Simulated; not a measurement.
{"material": "amorphous C₅₅B₄₀H₅ at 2.449 g/cm³", "nominal_atomic_percent": {"B": 40.0, "C": 55.0, "H": 5.0}, "how_its_cells_were_made": "Learned potentials (NEPs) cooled 6 melts of about 103 atoms (starting temperature 3700 to 4000 K) at 33 to 130 K/ps, at the stated density. Of several coolings of each, the amorphous one of lowest energy was annealed by the learned potential PET-MAD. The amorphous ones were 5 from NEP89. VASP, in r²SCAN+rVV10 without spin, then relaxed each glass's atoms at 0 K. Springs hindered gas molecules from forming while it was hot. The density is an input. So fast a quench leaves far more dangling bonds than a real film has, and the composition may really crystallise or unmix.", "remarks": ["Some of these results are doubtful; see the notes after them."], "cell": "Number 4 of 5. One cell's values scatter about the glass's.", "atoms_in_the_cell": {"B": 42, "C": 58, "H": 6}, "structure": {"method": "A learned potential's quench, last relaxed in r²SCAN+rVV10 by our DFT code.", "cubic_cell_side_angstrom": 9.222, "positions_angstrom": {"B": [[5.83, 8.61, 5.0], [0.44, 7.43, 8.31], [8.22, 7.6, 4.02], [3.15, 4.27, 6.5], [1.65, 7.86, 2.85], [6.07, 4.16, 2.84], [7.69, 4.48, 5.06], [1.12, 7.94, 5.72], [1.45, 2.16, 8.49], [3.27, 3.24, 3.17], [5.85, 6.75, 3.38], [0.51, 0.05, 4.64], [2.62, 1.79, 5.86], [2.03, 2.9, 4.5], [4.87, 1.85, 1.68], [1.24, 2.03, 6.84], [1.6, 0.44, 5.85], [8.98, 5.86, 6.9], [5.38, 3.74, 6.33], [4.13, 4.4, 2.07], [3.51, 5.16, 7.92], [3.58, 3.18, 8.0], [3.41, 0.45, 5.2], [1.03, 1.62, 1.64], [4.4, 1.26, 6.6], [3.41, 7.41, 4.42], [6.77, 0.55, 0.91], [0.45, 6.09, 4.37], [8.09, 1.63, 0.17], [2.04, 4.24, 0.31], [1.82, 1.16, 4.22], [7.61, 3.72, 7.54], [1.96, 5.98, 2.24], [7.01, 2.2, 5.84], [7.86, 5.22, 2.62], [2.71, 2.27, 1.42], [3.84, 6.24, 2.21], [5.0, 6.2, 5.78], [3.98, 4.81, 4.0], [7.76, 8.07, 6.63], [0.54, 2.45, 3.42], [2.94, 7.68, 8.7]], "C": [[7.23, 1.42, 7.17], [1.45, 5.29, 3.5], [4.84, 2.66, 7.36], [7.93, 0.02, 8.9], [3.04, 0.61, 3.34], [4.36, 4.73, 5.56], [5.64, 3.66, 0.39], [4.98, 0.68, 5.14], [5.03, 7.31, 4.74], [0.61, 3.65, 0.82], [5.67, 2.45, 8.67], [7.42, 8.54, 5.03], [8.91, 7.58, 1.41], [7.48, 6.57, 3.23], [5.57, 7.91, 2.34], [5.85, 5.03, 9.14], [1.14, 3.16, 2.11], [6.76, 7.12, 7.5], [4.5, 0.11, 9.04], [7.96, 5.2, 1.1], [7.21, 2.38, 8.3], [2.72, 8.31, 5.88], [8.44, 7.88, 0.02], [7.62, 0.13, 7.52], [5.14, 5.37, 2.96], [8.24, 0.46, 4.74], [5.03, 5.49, 8.11], [7.89, 7.82, 2.34], [0.34, 2.12, 0.34], [2.96, 5.27, 1.23], [7.51, 3.99, 3.53], [2.14, 3.24, 6.02], [3.62, 1.74, 2.61], [3.29, 8.27, 7.27], [1.62, 7.01, 9.22], [8.83, 4.57, 0.3], [6.91, 3.75, 6.14], [4.1, 0.1, 7.61], [0.66, 7.71, 4.12], [1.1, 7.2, 1.48], [6.93, 5.85, 0.31], [1.57, 3.82, 3.34], [2.87, 5.98, 3.76], [4.13, 7.86, 1.93], [8.95, 5.29, 5.46], [5.59, 6.4, 7.19], [3.94, 8.28, 0.49], [0.15, 7.42, 6.85], [3.12, 8.44, 3.0], [2.78, 2.84, 9.19], [8.79, 4.66, 8.0], [6.69, 8.58, 1.91], [7.27, 6.98, 8.79], [5.37, 1.18, 0.35], [5.43, 3.28, 1.72], [8.24, 2.69, 3.73], [2.49, 5.68, 9.02], [7.68, 1.74, 4.57]], "H": [[1.07, 0.5, 2.01], [5.24, 1.53, 4.51], [0.4, 4.04, 7.65], [7.49, 1.59, 1.39], [0.13, 2.06, 6.43], [0.32, 4.35, 5.58]]}}, "density": {"method": "It's an input.", "g_per_cm3": 2.45}, "pressure": {"method": "The static pressure at that density, in r²SCAN+rVV10 by our DFT code.", "known_error": "It was within 1.5 GPa of VASP's in 19 films. It depends on the quench, and isn't a prediction of a deposited film's stress.", "gpa": 4.5}, "thermal_conductivity": {"method": "Calculated by the harmonic theory of Allen and Feldman, in r²SCAN+rVV10 without spin, by our plane-wave PAW DFT code. That relaxed the cell's atoms again at its volume, to 0.003 eV/Å, and found its force constants by perturbation theory, at 500 eV and the k-point (¼, ¼, ¼). They were interpolated to 4×4×4 wavevectors. The long-ranged forces of the Born charges are left out in this cell, where the filled and empty levels at that k-point, which may be a defect's, lie within 0.5 eV, and the levels there are smeared by 0.05 eV. A mode's diffusivity sums its couplings to the others by the heat flux, and we gave that sum's delta function a Gaussian's standard deviation of 2.3 meV, which is four spacings of the lower half of the modes. The modes have Bose–Einstein statistics, and the structure is frozen at every temperature. Anharmonicity, the long free paths of sound waves, any electrons' heat and a film's interfaces are left out.", "known_error": "It failed its check, and can read far too low. For 17 films of silicon nitride, silicon and carbon at room temperature, it gave a median 0.7 of the measured value, and 0.4 to 1.0 for eight in ten. It told them apart no better than one constant does. Hydrogenated silicon came out at a third of the measured value, and a bulk diamond-like carbon at under a tenth. Three carbon films read 0.8 to 1.5 at room temperature, and 0.4 to 0.9 at 100 K.", "cautions": ["Some of these results are doubtful; see the notes after them."], "at_300_k_w_per_m_k": 1.75, "along_x_y_and_z_at_300_k_w_per_m_k": [1.63, 1.73, 1.88], "by_temperature_w_per_m_k": {"100 K": 0.451, "150 K": 0.829, "200 K": 1.19, "250 K": 1.5, "300 K": 1.75, "400 K": 2.1, "500 K": 2.32, "600 K": 2.47}, "notes_on_the_results": {"cautions": ["In this cell, halving or doubling the Gaussian changes the value at 100 K by 32%."]}}, "notes_on_the_results": {"remarks": ["1 of the 6 melts ended with crystallites or stacked layers, and is left out."]}, "run_times": ["r²SCAN+rVV10 relaxation, perturbation theory and Allen–Feldman sums in our DFT code (106 atoms): 322 s on 16 vCPUs (AMD EPYC)."]}